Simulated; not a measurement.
{"formula": "Sr3Fe2TeO9", "space_group": "P-3m1", "property": "lattice thermal conductivity", "of": {"temperature_K": 300}, "method": {"name": "harmonic phonons by finite displacements in r²SCAN+U", "program": "Our DFT code for the forces and phonopy 4.13 for the interpolation, with our own scripts for the force constants and sums", "known_error": "In our tests of r²SCAN, 11 of 136 crystals with a measured structure had an imaginary mode, and in 7 crystals whose lowest mode was at 20i to 73i cm⁻¹, VASP's lay within 9 cm⁻¹ of it."}, "notes": ["The values leave out spin–orbit coupling.", "The remaining notes are on the crystal's structure and ground state.", "In our tests on oxides, the gap in r²SCAN with a U missed measured ones by 0.5 eV on average, and was about as often too wide as too narrow.", "r²SCAN+U can choose the wrong magnetic order, or give one to a crystal that really has none."], "caution": "Some of these results are doubtful; see the notes after them.", "structure": {"cell": {"a": 5.584, "c": 6.874}, "sites": [["Sr", "1a", 0, 0, 0], ["Sr", "2d", "1/3", "2/3", 0.3217], ["Fe", "2d", "1/3", "2/3", 0.8499], ["Te", "1b", 0, 0, 0.5], ["O", "3e", 0.5, 0, 0], ["O", "6i", 0.1622, 0.8378, 0.6605]], "relaxed_in": "r²SCAN+U (U = 2.5 eV on Fe)", "starting_structure": "a calculated one from the Materials Project"}, "values": {"conductivity_W_per_m_K": null}, "ground_state": {"method": "r²SCAN+U", "program": "our DFT code", "energy_above_hull_meV_per_atom": 0, "magnetic_order": "antiferromagnetic"}, "notes_on_the_results": {"notes": ["No conductivity was calculated, since the Boltzmann equation needs every phonon to be real.", "There are imaginary modes at 2 of the 4 wavevectors that were calculated. The lowest calculated mode is 112i cm⁻¹ at A. It has 100% of its kinetic energy on O. O moves furthest. So the crystal would distort at 0 K, unless zero-point motion prevents it. Heat can make such a structure stable, which harmonic phonons can't show."]}, "run_times": {"this_property": ["Our DFT code, r²SCAN+U single point (15 atoms, 144 k-points, spin-polarised): 40 s on 4 vCPUs (AMD EPYC).", "Our DFT code, r²SCAN+U single point, 56 runs (spin-polarised): from 17 s (15 atoms, 144 k-points) to 57 s (30 atoms, 72 k-points) on 16 vCPUs, summing to 35 min.", "Our DFT code, PBEsol+U single point, 2 runs (15 atoms, spin-polarised): 13 s (4×4×4 k-mesh) and 28 s (288 k-points) on 4 vCPUs (AMD EPYC).", "Our DFT code, PBEsol+U relaxation (15 atoms, 4×4×4 k-mesh, spin-polarised, 7 steps): 28 s on 4 vCPUs (AMD EPYC).", "Our DFT code, PBEsol+U single point with band energies (15 atoms, 288 k-points, bands at 38 k-points, spin-polarised): 16 s on 16 vCPUs (AMD EPYC).", "Our DFT code, PBEsol+U single point with band energies, 3 runs (15 atoms, 288 k-points, spin-polarised): from 29 s (bands at 6 k-points) to 36 s (bands at 18 k-points) on 4 vCPUs (AMD EPYC), summing to 99 s.", "Our DFT code, PBEsol+U DFPT permittivity and Born charges with their ground state (15 atoms, 100 k-points, further k-points of its own for the field's response, spin-polarised): 41 s on 16 vCPUs (AMD EPYC).", "phonopy, phonon spectrum and thermal properties from given force constants (15 atoms): 4 s on 4 vCPUs (AMD EPYC).", "phonopy, phonon density of states from given force constants (15 atoms): 2 s on 4 vCPUs (AMD EPYC).", "Together these used 9.9 vCPU-hours."]}}